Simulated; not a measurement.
{"formula": "Sr2Ti3O8", "space_group": "C2/m", "property": "point defect", "of": {"defect": "Cl on O's site", "site": ["O", "4i", 0.3988, 0, 0.5316]}, "method": {"name": "r²SCAN supercell at one k-point, searched from several starting structures in PBEsol, corrected for its size, and set against HSE06's band edges", "program": "VASP 6.6.1, with our DFT code for the band edges and the permittivity, and pydefect 0.10.1 for the correction", "known_error": "Twenty donors' levels were 0.15 eV from measured ones on average, but the seven deeper than 0.1 eV were 0.4 off and the worst 1.4; formation energies were 0.5 eV off for Schottky and Frenkel pairs, nearly all in halides, and a like calculation of neutral oxygen vacancies was 0.8 eV off."}, "notes": ["Charges from +1 to −1 were calculated, in a supercell of 65 atoms whose images lie 9.5 Å apart. There, at one mean-value k-point, away from Γ, VASP relaxed nine defect structures with PBEsol, and then, with r²SCAN, the best at each charge that the defect held. A relaxation stops, often at its first step in the second functional, once it is predicted to gain under 4 meV more in the first or 8 meV in the second, and that gain is counted. One that runs out of steps may have up to 50 meV left. The size correction (after Kumagai and Oba) uses a static permittivity of 11 to 181 by axis. Of three sites it is on the one that is lowest at a charge of +1, by 0.25 and 0.50 eV in PBEsol. Its other charges were started only there, and on another site its levels may differ.", "Only the nearest neighbours are listed, so longer bonds may be left out. In such a compound of Ti, HSE06's gap may be too wide as well as too narrow, and the levels' depths err with it. The edges' error also passes into the formation energies of charged states, and of those with a shallow or localised carrier.", "The remaining notes are on the crystal's structure and ground state.", "In a wide-gap oxide of Ti, V, Nb, Ta, Mo or W, the gap in r²SCAN is typically 0 to 15% below the measured edge of absorption, by our tests."], "caution": "Some of these results are doubtful; see the notes after them.", "structure": {"cell": {"a": 11.724, "b": 6.137, "c": 5.12, "beta": 110.07}, "sites": [["Sr", "4i", 0.2758, 0, 0.832], ["Ti", "2a", 0, 0, 0], ["Ti", "4h", 0, 0.2652, 0.5], ["O", "4i", 0.0947, 0, 0.3994], ["O", "4i", 0.3988, 0, 0.5316], ["O", "8j", 0.0961, 0.2176, 0.8861]], "relaxed_in": "r²SCAN", "starting_structure": "a calculated one, made by putting other elements into a structure from the Materials Project or the Crystallography Open Database and relaxing it with the learned potential PET-OMat"}, "values": {"host_band_gap_eV": 4.49, "stable_charges": [1], "further_charges_may_be_stable": true, "transition_levels": [], "formation_energy_with_fermi_level_at_valence_band_top_eV": {"+1": -2.65}, "formation_energy_with_fermi_level_in_mid_gap_eV": -0.41, "growth_for_these_energies": {"favours_the_defect": "most", "chemical_potentials_from_elements_at_0_K_eV": {"Cl": -2.62, "O": -3.96}, "in_equilibrium_with": ["the phases into which the crystal would decompose, in its place", "solid SrTiO₃ from the Materials Project", "solid SrCl₂ from the Materials Project", "solid SrTi₁₁O₂₀ from the Materials Project"]}}, "ground_state": {"method": "r²SCAN", "program": "our DFT code", "energy_above_hull_meV_per_atom": 46, "magnetic_order": "none"}, "notes_on_the_results": {"notes": ["Aligned by the mean electrostatic potential, HSE06's valence-band top lies 0.70 eV below r²SCAN's, and its conduction-band bottom 0.58 eV above r²SCAN's, whose gap is 3.22 eV with the supercell's settings. Unless it is said below, a deep level stays put while those edges move, so its depth changes by that edge's shift.", "It isn't known whether the defect can turn negative.", "At a charge of +1, it has 2 Ti at 2.54 to 2.59 Å, 3 Sr at 2.72 to 3.44 Å and 4 O at 2.84 to 2.92 Å, where O had 2 Ti at 1.91 Å, 1 Sr at 2.44 Å and 3 O at 2.50 to 2.77 Å, and lies 0.6 Å off the site. At a charge of 0 the defect has the localised electron. 79% of its orbital is on one Ti. The Ti's 5 bonds to O, of 1.86 to 2.10 Å, lengthen by between 0.00 and 0.19 Å, and its bond to Cl, of 2.54 Å, shortens by 0.03 Å.", "These energies put the crystal 46 meV per atom above its competing phases of other formulas, so it is taken as level with them, which narrows the chemical potentials' range or fixes them.", "The following capture's numbers are only for information, and aren't settled, since the energy of one of its two charges isn't. At a charge of 0 the defect can capture a hole from the valence-band top, which frees 3.81 eV. The atoms then move, by 1.8 amu^½ Å in mass-weighted distance, and give 1.07 eV to phonons, so the emission peaks at 2.75 eV. Of that relaxation, 0.42 eV is the correction for the cell's size, mostly for the ions' polarisation beyond it. The motion and its forces are only those within the cell. By the forces that set off that motion, the phonons' mean energy is 67 meV, and so the Huang–Rhys factor is 16. That makes the band 0.63 eV wide at half its height in the cold, and 0.68 eV at 300 K. The two states' parabolas cross 1.8 eV up, which is the classical barrier to capture without light. Any error in HSE06's gap passes into these energies.", "At a charge of −1 the extra electrons spread widely from each of the search's usual starting structures that settled in PBEsol, whose conduction band lies too low. A DX centre isn't ruled out.", "An electron traps itself beside it by 0.68 eV, and in the perfect crystal by 0.63 eV, so the defect hardly binds it, and the energy and levels at a charge of 0 aren't counted.", "These numbers aren't settled, and are only for information. With the Fermi level at the valence-band top, the formation energy came out at 1.16 eV at a charge of 0. A localised carrier's energy is from an orbital of the distorted cell without it, and moves with its band edge from r²SCAN to HSE06. Counted from the valence-band top, the runs put the level (+1/0) at 3.81 eV.", "Cl₂ and O₂ are taken as no richer than at 1000 K and 1 bar, and all else is at 0 K. With the Fermi level less than 2.65 eV above the valence-band top its energy is below zero, so it would form until it had pushed the Fermi level back."]}, "run_times": {"this_property": ["Our DFT code, r²SCAN single point (13 atoms, 60 k-points): 4 s on 4 vCPUs (AMD EPYC).", "Our DFT code, HSE06 single point with band energies (13 atoms, 30 k-points, bands at 10 k-points): 75 s on 16 vCPUs (AMD EPYC).", "Our DFT code, r²SCAN single point with band energies (13 atoms, 135 k-points, bands at 4 k-points): 9 s on 4 vCPUs (AMD EPYC).", "Our DFT code, r²SCAN DFPT Γ-point phonons, permittivity and Born charges with their ground state (13 atoms, 60 k-points, further k-points of its own for the field's response): 26 s on 16 vCPUs (AMD EPYC).", "Our DFT code, r²SCAN DFPT Γ-point phonons with their ground state (13 atoms, 216 k-points): 36 s on 16 vCPUs (AMD EPYC).", "pydefect, finite-size charge corrections, 11 runs: 2 to 4 s each on 4 vCPUs (AMD EPYC), summing to 34 s.", "Its runs, timed or not, include those on the perfect crystal, and any on an element, but not those behind its hull of competing phases."]}}